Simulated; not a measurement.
{"formula": "CeB6", "space_group": "Pm-3m", "property": "altermagnetism and spin splitting", "method": {"name": "r²SCAN", "program": "dft", "known_error": "Its classing of a given order agreed with a second analysis for all 137 antiferromagnets in our tests, so it is as sure as the calculated order and structure."}, "notes": ["These values belong to the calculated collinear order, which may well not be the real one, and another order would have others.", "The remaining notes are on the crystal's structure and ground state.", "r²SCAN leaves the 4f electron of trivalent Ce at the Fermi level, which can make an insulator a metal. A partly filled 4f shell has several states in r²SCAN, and a calculation can end in one that is up to 0.1 eV per atom above the lowest.", "r²SCAN can give a metal moments that are too large, or that the real one lacks, and can choose the wrong order."], "caution": "The crystal's structure or ground state is in some doubt; see the notes after the results.", "values": {"is_altermagnet": false, "largest_spin_moment_within_a_sphere_μB": 0.95}, "measured": ["Measured: ordered moment 0.7 μB (CaB6 type, for Ce, 1.3 K)."], "structure": {"cell": {"a": 4.127}, "sites": [["Ce", "1a", 0, 0, 0], ["B", "6f", 0.1993, 0.5, 0.5]], "relaxed_in": "r²SCAN", "starting_structure": "a measured one from the Crystallography Open Database"}, "ground_state": {"method": "r²SCAN", "program": "dft", "energy_above_hull_meV_per_atom": 0, "magnetic_order": "antiferromagnetic", "kind_of_order_is_decided_in_this_method": false}, "notes_on_the_results": {"notes": ["In the calculated order, spins are opposed in 2/3 of the Ce–Ce pairs at 4.13 Å and in 2/3 at 5.84 Å. The real crystal's pattern can be another.", "It isn't an altermagnet, since a translation takes one spin's atoms to the other's, which makes the two spins' bands the same at every k-point. None of the orders that were searched is one.", "The remaining notes are on the crystal's structure and ground state.", "The magnetic order is undecided, since the states that were compared may fill their orbitals differently."]}}